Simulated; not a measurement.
{"formula": "CsLiZn2Cl6", "space_group": "C2/c", "property": "electric field gradients and quadrupole couplings", "method": {"name": "r²SCAN+rVV10", "program": "dft", "known_error": "In our tests on 74 crystals, 83 quadrupole couplings of various elements lay typically 10% from the measured ones, and within 25% four times in five, though small ones can be far off."}, "notes": ["The gradients are for atoms at rest. Vzz is the tensor's principal value of largest size. A coupling is the size of eQVzz/h, for the isotope's tabulated quadrupole moment Q (Stone, IAEA, INDC(NDS)-0833, 2021). A site's number counts its element's sites in the structure's order.", "The remaining notes are on the crystal's structure and ground state.", "The gap of a halide in r²SCAN+rVV10 is typically 25 to 35% too narrow, by our tests."], "caution": "Some of these results are doubtful; see the notes after them.", "values": {"sites": {"Cs": {"Vzz_1e21_V_per_m2": 2.42, "asymmetry": 0.57, "isotope": "133Cs", "quadrupole_coupling_size_MHz": 0.201, "highest_NQR_line_MHz": 0.042}, "Li": {"Vzz_1e21_V_per_m2": 0.119, "asymmetry": 0.93, "isotope": "7Li", "quadrupole_coupling_size_MHz": 0.115, "highest_NQR_line_MHz": 0.065}, "Zn": {"Vzz_1e21_V_per_m2": -4.16, "asymmetry": 0.73, "isotope": "67Zn", "quadrupole_coupling_size_MHz": 12.3, "highest_NQR_line_MHz": 3.4}, "Cl1": {"Vzz_1e21_V_per_m2": 13.5, "asymmetry": 0.06, "Vzz_axis": "towards a neighbouring Zn", "isotope": "35Cl", "quadrupole_coupling_size_MHz": 26.6, "highest_NQR_line_MHz": 13.3}, "Cl2": {"Vzz_1e21_V_per_m2": 11.0, "asymmetry": 0.15, "Vzz_axis": "towards a neighbouring Zn", "isotope": "35Cl", "quadrupole_coupling_size_MHz": 21.7, "highest_NQR_line_MHz": 10.9}, "Cl3": {"Vzz_1e21_V_per_m2": -11.2, "asymmetry": 0.76, "Vzz_axis": "at 90° to its shortest bond (to Zn)", "isotope": "35Cl", "quadrupole_coupling_size_MHz": 22.1, "highest_NQR_line_MHz": 12.1}}}, "structure": {"cell": {"a": 13.348, "b": 12.677, "c": 6.439, "beta": 104.36}, "sites": [["Cs", "4e", 0, 0.1228, 0.25], ["Li", "4e", 0, 0.7264, 0.25], ["Zn", "8f", 0.2161, 0.4272, 0.2435], ["Cl", "8f", 0.0665, 0.364, 0.0567], ["Cl", "8f", 0.1293, 0.1317, 0.7934], ["Cl", "8f", 0.222, 0.4033, 0.604]], "relaxed_in": "r²SCAN+rVV10", "starting_structure": "a calculated one from the Alexandria database"}, "ground_state": {"method": "r²SCAN+rVV10", "program": "dft", "energy_above_hull_meV_per_atom": 64, "magnetic_order": "none"}, "notes_on_the_results": {"notes": ["By Löwdin's projections, Cl1's p orbital along the axis of Vzz holds 1.79 electrons, and the two across it 1.95 each on average; Cl2's p orbital along the axis of Vzz holds 1.80 electrons, and the two across it 1.91 each on average; Cl3's p orbital along the axis of Vzz holds 1.94 electrons, and the two across it 1.84 each on average. These counts move charge from anions to cations, so they compare only between sites with like neighbours, and to about 0.03 electron. In our tests an imbalance of under 0.2 electron followed the gradient poorly.", "Where the asymmetry is near 1, Vzz's sign and axis say little.", "The remaining notes are on the crystal's structure and ground state.", "The crystal's relaxation moved far from the starting structure."]}, "run_times": {"this_property": ["r²SCAN+rVV10 single point with electric field gradients (20 atoms, 75 k-points): 15 s on 16 vCPUs (Intel Xeon).", "r²SCAN+rVV10 single point (20 atoms, 75 k-points): 24 s on 16 vCPUs (Intel Xeon).", "Together these used 10 vCPU-minutes."]}}